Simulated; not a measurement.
{"formula": "Cu4TiTe4", "space_group": "I-42m", "property": "Seebeck coefficient against doping and temperature", "of": {"carriers": "holes"}, "method": {"name": "Boltzmann equation at a constant relaxation time, on HSE06's bands with spin–orbit coupling, as our own script fitted them to its levels and r²SCAN's", "program": "The DFT code and BoltzTraP2 26.3.1", "known_error": "In our only tests with gaps over 1 eV in r²SCAN, on three oxides and TiCoSb, whose gaps reach 2.2 eV, it fell short of all 14 measured coefficients, typically by a third."}, "notes": ["BoltzTraP2 interpolated the bands from 191 k-points that symmetry leaves distinct, and misses further points near the edges by about 3 meV.", "Each mass is that of one parabolic band with as many holes and the same conductivity or Seebeck coefficient.", "The values without an axis are for grains of all orientations side by side.", "While one sign of carrier conducts, the coefficient depends on how the relaxation time changes with energy, and not on its length. The second set of values has scattering in proportion to the density of states, which in doped crystals missed measurements by more, nearly always falling short, and sometimes had the wrong sign.", "Doping only moves the Fermi level in the static crystal's bands, which is crude at 10²¹ per cm³. Phonon drag and polarons are left out, and whether the crystal can be so doped or so heated isn't calculated.", "The remaining notes are on the crystal's structure and ground state.", "r²SCAN puts Cu's and Ag's filled d levels too high, so such a compound's gap is typically 0.6 to 1.1 eV too narrow, and can close."], "values": {"net_doping_per_cm3": [1e+18, 1e+19, 1e+20, 1e+21], "seebeck_coefficient_microvolt_per_K": {"300 K": [488, 294, 132, 76], "600 K": [634, 437, 255, 128], "900 K": [722, 525, 333, 167]}, "seebeck_coefficient_with_scattering_by_density_of_states_microvolt_per_K": {"300 K": [422, 227, 53, -13], "600 K": [525, 327, 138, 9], "900 K": [602, 405, 211, 55]}, "seebeck_coefficient_by_axis_microvolt_per_K": {"a": {"300 K": [494, 300, 138, 72], "600 K": [637, 440, 256, 121], "900 K": [718, 522, 328, 159]}, "c": {"300 K": [471, 276, 112, 88], "600 K": [624, 428, 251, 152], "900 K": [732, 537, 347, 193]}}, "conductivity_over_relaxation_time_1e18_per_ohm_m_s": {"300 K": [0.046, 0.45, 3.9, 21], "600 K": [0.03, 0.3, 2.7, 19], "900 K": [0.021, 0.21, 2.0, 16]}, "conductivity_over_relaxation_time_by_axis_1e18_per_ohm_m_s": {"a": {"300 K": [0.051, 0.5, 4.5, 26], "600 K": [0.035, 0.34, 3.2, 22], "900 K": [0.024, 0.24, 2.3, 18]}, "c": {"300 K": [0.037, 0.36, 2.7, 12], "600 K": [0.021, 0.21, 1.8, 12], "900 K": [0.015, 0.14, 1.4, 11]}}, "undoped_seebeck_coefficient_microvolt_per_K": {"900 K": 87}, "undoped_seebeck_coefficient_with_scattering_by_density_of_states_microvolt_per_K": {"900 K": 306}, "undoped_seebeck_coefficient_by_axis_microvolt_per_K": {"a": {"900 K": 218}, "c": {"900 K": -201}}, "undoped_conductivity_over_relaxation_time_1e18_per_ohm_m_s": {"900 K": 0.0011}, "undoped_conductivity_over_relaxation_time_by_axis_1e18_per_ohm_m_s": {"a": {"900 K": 0.0011}, "c": {"900 K": 0.001}}, "undoped_carriers_of_each_sign_per_cm3": {"900 K": 2.9e+16}, "fermi_level_below_the_valence_band_top_eV": {"300 K": [-0.08, -0.02, 0.07, 0.2], "600 K": [-0.24, -0.12, 0.01, 0.17], "900 K": [-0.44, -0.27, -0.08, 0.12]}, "conductivity_mass_in_electron_masses": {"300 K": [0.61, 0.62, 0.72, 1.3], "600 K": [0.94, 0.94, 1.0, 1.5], "900 K": [1.4, 1.4, 1.4, 1.8]}, "seebeck_mass_in_electron_masses": {"300 K": [0.96, 0.97, 1.1, 2.6], "600 K": [1.5, 1.5, 1.6, 2.5], "900 K": [2.0, 2.0, 2.0, 2.4]}, "highest_power_factor_over_relaxation_time_1e10_W_per_m_K2_s": {"300 K": 12, "600 K": 30, "900 K": 44}, "doping_at_that_power_factor_per_cm3": {"300 K": 1e+21, "600 K": 1e+21, "900 K": 1e+21}, "seebeck_coefficient_at_that_power_factor_microvolt_per_K": {"300 K": 76, "600 K": 128, "900 K": 167}, "with_a_coefficient_of_at_least_100_microvolt_per_K": {"highest_power_factor_over_relaxation_time_1e10_W_per_m_K2_s": {"300 K": 7.9}, "doping_at_that_power_factor_per_cm3": {"300 K": 2e+20}, "seebeck_coefficient_at_that_power_factor_microvolt_per_K": {"300 K": 101}}, "gap_of_these_bands_eV": 1.47}, "structure": {"cell": {"a": 5.959, "c": 12.052}, "sites": [["Cu", "4c", 0, 0.5, 0], ["Cu", "4e", 0, 0, 0.2367], ["Ti", "2a", 0, 0, 0], ["Te", "8i", 0.2426, 0.2426, 0.3745]], "relaxed_in": "r²SCAN", "starting_structure": "a calculated one, made by putting other elements into a structure from the Materials Project or the Crystallography Open Database and relaxing it with the learned potential PET-OMat"}, "ground_state": {"method": "r²SCAN", "program": "dft", "energy_above_hull_meV_per_atom": 0, "magnetic_order": "none"}, "notes_on_the_results": {"notes": ["The bands are r²SCAN's, corrected by a fit to HSE06's own levels at 47 k-points. Near the edges the fit misses a point that is left out of it by about 10 meV, on average.", "The bands have a gap of 1.47 eV, against a gap of 1.01 eV in r²SCAN with spin–orbit coupling.", "Within 0.3 eV of their top, the valence bands have maxima at a point near k = (0.44, 0.44, 0) (4 valleys, in one spin–orbit branch), at Γ (one valley, 0.12 eV lower), at Γ (one valley, 0.22 eV lower) and at a point near k = (0.47, 0.46, 0.01) (4 valleys, in one spin–orbit branch, 0.22 eV lower). Here k is in the reciprocal axes of the conventional cell. Valleys with a barrier of under 15 meV between them count as one. Where the coupling parts the spins, a valley that is named for a point may lie beside it.", "The undoped values hang on the gap, and the coefficient above all on the assumption that electrons and holes have the same relaxation time. At 900 K they hold only for a perfect crystal, since a real one's defects can outnumber so few carriers. At 300 and 600 K the gap is too wide for the sums to give them.", "The highest power factor is sought among the dopings of 10¹⁷ to 10²¹ per cm³ that give the coefficient the carriers' own sign, and leave the Fermi level within 0.5 eV of the gap. At 300, 600 and 900 K it is still rising at one of those limits. At 300 K its coefficient is under 100 μV/K in size, so the carriers' own conduction of heat would leave a poor thermoelectric."]}, "run_times": {"this_property": ["r²SCAN+SOC single point with band energies, 7 runs (9 atoms, 75 k-points): from 12 s (bands at 9 k-points) to 30 s (bands at 60 k-points) on 16 vCPUs (AMD EPYC), summing to 2.5 min.", "r²SCAN+SOC single point with band energies, 2 runs (9 atoms, 75 k-points): 32 s (bands at 5 k-points) and 34 s (bands at 4 k-points) on 4 vCPUs (AMD EPYC).", "Gaussian-process model of a hybrid's correction to the bands, 4 runs: 2 to 3 s each on 4 vCPUs (AMD EPYC), summing to 9 s.", "HSE06+SOC single point with band energies, 3 runs (9 atoms, 16 k-points, light settings): from 2.4 min (bands at 12 k-points) to 3.5 min (bands at 18 k-points) on 16 vCPUs (AMD EPYC), summing to 8.5 min.", "BoltzTraP2, band interpolation and Boltzmann transport (9 atoms, 18 bands, 191 irreducible k-points): 14 s on 4 vCPUs (AMD EPYC).", "BoltzTraP2, band interpolation and search for valleys (9 atoms, 18 bands, 191 irreducible k-points): 11 s on 4 vCPUs (AMD EPYC).", "Together these used 3.0 vCPU-hours."]}}